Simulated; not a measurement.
{"formula": "Au2GeTe", "space_group": "R-3m", "property": "optical response and colour of a metal", "method": {"name": "r²SCAN", "program": "dft", "known_error": "In our tests on 21 metals, its reflectance near 633 nm missed the measured one by 4 percentage points in the median, but by 19 to 28 in copper, TiN and AuAl₂, and in an earlier test by 38 in VN."}, "notes": ["The spectrum is that of independent particles, without local fields or spin–orbit coupling. The free electrons' damping isn't calculated, but taken as 0.1 eV. The transitions between bands are smeared by 0.1 eV, and their lifetimes, which would smooth peaks and dips, are left out.", "A reflectance is a flat surface's at normal incidence, and the colour is that of its mirror reflection in daylight. They and ε are means over polarisations. The film is free-standing and has that mean ε, and the sunlight is AM1.5G. The sphere is far smaller than the wavelength, and a value for a range is a mean over photon energy.", "r²SCAN puts the filled d bands of Au too high, so any transitions from them begin too low, in a true metal by some tenths of an eV.", "The lowest plasmon is taken as the first energy at which ε₁ rises through zero with an ε₂ under 2, or under 5 if that zero is sharp. The strongest peak of energy loss can lie far higher."], "structure": {"cell": {"a": 4.045, "c": 18.197}, "sites": [["Au", "6c", 0, 0, 0.2609], ["Ge", "3a", 0, 0, 0], ["Te", "3b", 0, 0, 0.5]], "relaxed_in": "r²SCAN", "starting_structure": "a calculated one from the Alexandria database"}, "values": {"unscreened_plasma_energy_of_free_electrons_eV": 7.55, "least_unscreened_plasma_energy_over_polarisations_eV": 7.36, "polarisation_of_plasmon_and_onset": "along c", "lowest_plasmon_eV": 7.21, "interband_onset_eV": null, "reflectance_percent": {"450 nm": 68, "550 nm": 72, "633 nm": 77, "650 nm": 78}, "permittivity_at_633_nm": {"ε1": -21, "ε2": 18}, "interband_ε2": {"0.5 eV": 95, "0.75 eV": 57, "1 eV": 42, "1.25 eV": 39, "1.5 eV": 31, "2 eV": 17, "3 eV": 10, "5 eV": 5.0}, "plasmonic_quality_−ε1/ε2_at_633_nm": 1.2, "colour_CIELAB": {"L*": 88, "a*": 1, "b*": 3, "C*": 4}, "sunlight_absorbed_by_an_opaque_piece_percent": 22, "daylight_through_a_10_nm_film_percent": 20, "width_of_hyperbolic_range_eV": 0.0, "absorption_of_a_small_sphere_in_water_um2_per_um3": {"400 to 700 nm": 12, "700 to 1350 nm": 2.3}, "mean_interband_ε2_from_800_to_2500_nm": 49}, "ground_state": {"method": "r²SCAN", "program": "dft", "energy_above_hull_meV_per_atom": 136, "magnetic_order": "none"}, "notes_on_the_results": {"notes": ["The free electrons' plasma energy is 7.55 eV (7.6 across c and 7.4 along c). The plasmon is given for light polarised along c, since no other principal axis has a lower one. With the transitions between bands, the lowest plasmon lies at 7.21 eV, where that polarisation's ε₁ rises through zero and ε₂, with the free electrons' part, is 1.6. By axis, the lowest plasmons are: none under 8 eV across c and 7.21 eV along c.", "For light polarised along c, the ε₂ of the transitions between bands is already over 1 at 0.3 eV, the lowest energy that is looked at, so no onset is given. A clear window, in which it stays under 1 just above the plasmon, is looked for only where the plasmon lies under 5 eV.", "At 633 nm, depending on the polarisation, it reflects 75% across c and 81% along c, a contrast of 6 points.", "The absorption of a small sphere of it in water has no strong, clear peak between 0.5 and 5 eV, but rises to 118 μm² per μm³ by 5 eV. The sphere's plasmon needs ε₁ near −3.5 and a small ε₂.", "From 7.22 eV to 7.92 eV, ε₁ is negative for one polarisation and positive for another. But to count as hyperbolic it has to be larger in size than ε₂ in both, and no such range is 0.05 eV wide. Within that stretch it comes nearest at 7.60 eV, where ε is −1.2 + 1.8i across c and 1.0 + 2.3i along c."]}, "run_times": {"this_property": ["r²SCAN single point with independent-particle optics (4 atoms, 864 k-points, 61 bands, k·p interpolation between the k-points): 55 s on 4 vCPUs (Intel Xeon)."]}}